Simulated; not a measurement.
{"formula": "Na2TlCrCl8", "space_group": "P2/m", "property": "effective masses", "method": {"name": "r²SCAN+U+rVV10 without spin–orbit coupling or phonons, as the bare bands' conductivity masses, averaged over each edge's carriers at 300 K", "program": "The DFT code and BoltzTraP2 26.3.1"}, "notes": ["A carrier's mass is the harmonic mean over directions.", "The distance to the next band is the least at one k-point, among the states within 0.1 eV of the edge.", "A density-of-states mass is that of one band with both spins which would hold as many carriers.", "The moments are held in their order, which a real crystal may have lost at 300 K. Another order, even of nearly the same energy, can halve or double a heavy mass.", "Values are capped at 50 mₑ. A heavier mass is only rough, and the interpolation's noise can make it far too light.", "These masses can depend strongly on the U, and with the same U two codes differed by a quarter in one of our tests. Real carriers in such a crystal may hop as small polarons, which are left out.", "Coordinates of k are in the reciprocal axes of the conventional cell.", "The remaining notes are on the crystal's structure and ground state.", "In our tests on five chlorides and bromides, the gap in r²SCAN with a U was up to 1.5 eV too narrow.", "r²SCAN+U+rVV10 can choose the wrong magnetic order, or give one to a crystal that really has none."], "caution": "Some of these results are doubtful; see the notes after them.", "structure": {"cell": {"a": 5.998, "b": 7.676, "c": 6.262, "beta": 93.29}, "sites": [["Na", "2i", 0, 0.2649, 0], ["Tl", "1g", 0.5, 0, 0.5], ["Cr", "1h", 0.5, 0.5, 0.5], ["Cl", "2m", 0.2519, 0, 0.1667], ["Cl", "2n", 0.2741, 0.5, 0.186], ["Cl", "4o", 0.2748, 0.2762, 0.6429]], "relaxed_in": "r²SCAN+U+rVV10 (U = 1 eV on Cr)", "starting_structure": "a calculated one from the Alexandria database"}, "values": {"electron_mass_mₑ": 0.72, "electron_masses_by_direction_mₑ": {"along b": 0.48, "along [101]": 0.53, "at 2° from [10−1]": 5.4}, "electron_density_of_states_mass_mₑ": 0.61, "effective_density_of_conduction_states_at_300_K_per_cm3": 1.2e+19, "conduction_bottom_at": "Γ", "distance_to_the_next_conduction_band_of_its_spin_eV": 2.31, "distance_to_the_conduction_bottom_of_the_other_spin_eV": 0.3, "hole_mass_mₑ": 6.0, "hole_masses_by_direction_mₑ": {"normal to the ab plane": 2.3, "along a": 16, "along b": "over 50"}, "hole_density_of_states_mass_mₑ": 6.7, "effective_density_of_valence_states_at_300_K_per_cm3": 4.3e+20, "valence_top_at": "zone-boundary point k = (0, 0, 0.5)", "distance_to_the_next_valence_band_of_its_spin_eV": 0.18, "distance_to_the_valence_top_of_the_other_spin_eV": 0.31}, "ground_state": {"method": "r²SCAN+U+rVV10", "program": "dft", "energy_above_hull_meV_per_atom": 39, "magnetic_order": "ferromagnetic", "kind_of_order_is_decided_in_this_method": false}, "notes_on_the_results": {"notes": ["Holes, whose edge lies at the zone-boundary point k = (0, 0, 0.5): 2.32 mₑ normal to the ab plane, 16.3 along a and 170 along b, with a harmonic mean of 6.03. Their density-of-states mass, that of one band with both spins which would hold as many carriers as all their valleys do, is 6.65 mₑ. At the edge's own wavevector, the next band of its spin lies 0.32 eV lower. Among the states within 0.1 eV of the edge, that vertical distance falls to about 0.18 eV. The other spin's edge lies about 0.31 eV lower.", "The remaining notes are on the crystal's structure and ground state.", "The magnetic order is undecided, since the lowest states are too close to rank with confidence.", "The gap depends on the order: in r²SCAN+U+rVV10 and on the same k-points, another state, with opposed spins and no net moment, has a gap that is 0.21 eV wider."], "on_the_method": {"known_error": "We have no test on magnets or on bands as narrow as its holes', whose masses depend strongly on the functional and the U, and whose real carriers often hop as small polarons."}}, "run_times": {"this_property": ["r²SCAN+U+rVV10 single point with band energies, 5 runs (12 atoms, 144 k-points, spin-polarised): from 38 s (bands at 291 k-points) to 59 s (bands at 65 k-points) on 16 vCPUs (Intel Xeon), summing to 3.6 min.", "BoltzTraP2, band interpolation and Boltzmann transport (12 atoms, 8 bands, 573 irreducible k-points): 6 s on 4 vCPUs (AMD EPYC).", "Together these used 59 vCPU-minutes."]}}